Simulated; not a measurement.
{"formula": "K3P6N11", "space_group": "P4_132", "property": "point defect", "of": {"defect": "interstitial Cu"}, "method": {"name": "r²SCAN supercell at one k-point, searched from several starting structures in PBEsol, corrected for its size, and set against HSE06's band edges", "program": "VASP 6.6.1, with our DFT code for the band edges and the permittivity, and pydefect 0.10.1 for the correction", "known_error": "Twenty-nine levels of Ti to Cu, nearly all in tetrahedral semiconductors, were 0.2 eV from measured ones on average, but both in gaps of over 3.5 eV were 0.8 too high; formation energies were 0.5 eV off for Schottky and Frenkel pairs, nearly all in halides, and a like calculation of neutral oxygen vacancies was 0.8 eV off."}, "notes": ["Only its likeliest places were calculated, so a lower one may have been missed. Only the nearest neighbours are listed, so longer bonds may be left out. HSE06 often makes so wide a gap too narrow, by a few tenths of an eV or, in the widest, by over 2 eV, so levels may lie further from one edge or both than is given, and one just inside the true gap may be missed. The edges' error also passes into the formation energies of charged states, and of those with a shallow or localised carrier.", "The remaining notes are on the crystal's structure and ground state.", "The gap in r²SCAN is typically 20 to 30% too narrow, by our tests."], "values": {"host_band_gap_eV": 5.39, "stable_charges": [1, -1], "transition_levels": [{"charges": "+1/-1", "above_valence_band_eV": 3.69, "below_conduction_band_eV": 1.71}], "formation_energy_with_fermi_level_at_valence_band_top_eV": {"+1": -0.49, "0": 3.75, "-1": 6.88}, "formation_energy_with_fermi_level_in_mid_gap_eV": 2.21, "growth_for_these_energies": {"chemical_potentials_from_elements_at_0_K_eV": {"Cu": -0.07}, "in_equilibrium_with": ["solid K₃P₇ (structure by analogy)", "solid K₂P₃ from the Materials Project", "solid KCu₈P₄ (structure by analogy)"]}}, "structure": {"cell": {"a": 10.409}, "sites": [["K", "4a", 0.375, 0.375, 0.375], ["K", "8c", 0.7506, 0.7506, 0.7506], ["P", "24e", 0.0334, 0.8221, 0.5516], ["N", "8c", 0.2037, 0.2037, 0.2037], ["N", "12d", 0.125, 0.1976, 0.4476], ["N", "24e", 0.0139, 0.3556, 0.2791]], "relaxed_in": "r²SCAN", "starting_structure": "a calculated one from the Materials Project"}, "ground_state": {"method": "r²SCAN", "program": "our DFT code", "energy_above_hull_meV_per_atom": 0, "magnetic_order": "none"}, "notes_on_the_results": {"notes": ["Charges from +3 to −1 were calculated, in a supercell of 80 atoms whose images lie 10.4 Å apart. There, at one mean-value k-point, away from Γ, VASP relaxed 13 defect structures with PBEsol, and then, with r²SCAN, the best at each charge that the defect held. A relaxation stops, often at its first step in the second functional, once it is predicted to gain under 4 meV more in the first or 8 meV in the second, and that gain is counted. One that runs out of steps may have up to 50 meV left. The size correction (after Kumagai and Oba) uses a static permittivity of 8.5.", "Aligned by the mean electrostatic potential, HSE06's valence-band top lies 0.64 eV below r²SCAN's, and its conduction-band bottom 0.17 eV above r²SCAN's, whose gap is 4.58 eV with the supercell's settings. Unless it is said below, a deep level stays put while those edges move, so its depth changes by that edge's shift.", "The level (+1/−1) takes more than one electron at once (negative U), and there the charge 0 lies 0.56 eV higher.", "At a charge of +1, it has 2 N at 1.81 Å, and 2 K atoms have moved 0.7 Å away from it. At a charge of −1, it has 2 N at 1.84 to 2.09 Å and 1 P at 2.07 Å, and one P atom has moved 0.9 Å towards it.", "By these energies the crystal can't form from N₂ at 1000 K and 1 bar (−1.03 eV for N), so the growth that needs the least of that gas is taken, whether or not it is the best. From its element at 0 K, whatever else that would form, it costs 0.07 eV less.", "Where Cu has a partly filled d or f shell, its levels are less sure, since r²SCAN misplaces such a shell. At a charge of −1, besides the usual starting structures, one of the structures began with this Cu in the void that it takes at a charge of +1, and one in another void that was used for the positive charges. In r²SCAN the best structure at −1 came from such a starting structure. Each new best structure was then relaxed at the charges beside its own too, and gave nothing clearly lower there. At −1, r²SCAN relaxed more than one structure, and the first was kept unless another lay over 0.05 eV lower, both with and without the size correction.", "With the Fermi level less than 0.49 eV above the valence-band top its energy is below zero, so it would form until it had pushed the Fermi level back."]}, "run_times": {"this_property": ["Our DFT code, r²SCAN single point (80 atoms, 3×3×3 k-mesh): 14 s on 16 vCPUs (Intel Xeon).", "Our DFT code, HSE06 single point (80 atoms, 4 k-points): 1.7 min on 32 vCPUs (Intel Xeon).", "Our DFT code, r²SCAN single point with band energies (80 atoms, 3×3×3 k-mesh, bands at 4 k-points): 13 s on 16 vCPUs (AMD EPYC).", "Our DFT code, r²SCAN DFPT Γ-point phonons, permittivity and Born charges with their ground state (80 atoms, 3×3×3 k-mesh, further k-points of its own for the field's response): 4.7 min on 16 vCPUs (AMD EPYC).", "pydefect, finite-size charge corrections, 13 runs: 2 to 3 s each on 4 vCPUs, summing to 32 s.", "Its runs, timed or not, include those on the perfect crystal, and any on an element, but not those behind its hull of competing phases."]}}